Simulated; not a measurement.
{"material": "amorphous Hf₄₉Zr₃₅Si₁₆ oxide", "family": "amorphous high-κ oxides", "design": {"base": "Hf", "second": "Zr", "second_percent": 35, "third": "Si", "third_percent": 16, "fourth": null, "fourth_percent": 0, "nitrogen": 0}, "nominal_atomic_percent": {"Hf": 16.33, "O": 66.67, "Si": 5.33, "Zr": 11.67}, "method": "One cell of this glass, which learned potentials quenched from the melt and DFT then relaxed. One cell's values scatter about the glass's. Springs kept the hot anions from pairing. So fast a quench leaves more disorder than a real glass has, and the composition may really crystallise or unmix. VASP then calculated the cells in r²SCAN+rVV10 at one k-point, without spin. A cell counts as relaxed if no force is over 0.15 eV/Å. A learned potential proposes how the ions follow a strain or a field, and directions in which it slides are pinned. That can leave one cell's modulus a fifth too high. The moduli are Voigt's averages, an upper bound. Neighbours are counted within 1.32 times the cation's usual distance to its three nearest anions, and their means are over the cations. The mean bond length averages each kind of bond's median. The formation energy is from the elements' crystals and molecules, whose runs had their own cutoff and k-meshes, with no correction. The electrons' responses are plain r²SCAN's. The spectrum is of independent electrons on a finer mesh, with the empty bands raised by HSE06's shift. Tauc's line is fitted where α is 30,000 to 200,000 per cm, and no gap is given where it ends well below the cells' lowest transitions. The index is at 633 nm, from ε∞ in a finite field, with that spectrum's dispersion.", "check_against_measurements": {"summary": "Against measurements on dense films and bulk glasses of oxides and oxynitrides, this method's mean error, and its root-mean-square error in a change, were: density 1% low and 5% (45 cases); Young's modulus 18% low and 21% (29 cases); index 1% high and 3% (34 cases); dielectric constant κ 3% low and 37% (76 cases); Tauc gap 13% low and 23% (31 cases, and 1 with no value). Over amorphous materials of all sorts, they were 1% high and 2% for 50 bond lengths, and 1% high and 13% for 53 coordination numbers. No formation energy or thermal conductivity was compared.", "properties": {"density": {"bar": "met", "least_change_taken_as_resolved": "12%"}, "Young's modulus": {"bar": "missed, with an error in a change of 21% (23% among films), against a bar of 11% and 64% for predicting no change", "least_change_taken_as_resolved": "26%"}, "refractive index": {"bar": "missed, with an error in a change of 4.1% among films, against a bar of 3.5% and 19% for predicting no change", "least_change_taken_as_resolved": "7%"}, "dielectric constant κ": {"bar": "missed, with an error in a change of 37% (45% among films), against a bar of 15% and 90% for predicting no change", "least_change_taken_as_resolved": "57%"}, "Tauc gap": {"bar": "missed, with an error in a change of 23%, against a bar of 9% and 39% for predicting no change", "least_change_taken_as_resolved": "26%"}, "mean bond length": {"bar": "missed, with an error in a change of 2.7% among films, against a bar of 2% and 22% for predicting no change", "least_change_taken_as_resolved": "4%"}, "mean coordination number": {"bar": "missed, with an error in a change of 13% (15% among films), against a bar of 10% and 69% for predicting no change", "least_change_taken_as_resolved": "17%"}}}, "known_limit": "In the comparison with measurements, five of nine films with much La or Zr had a calculated κ of 1.6 to 1.8 times the measured one, though two of LaLuO₃ had a third too little. So a rise in κ that comes from adding either may not be real.", "atoms_in_the_cell": {"Hf": 16, "O": 66, "Si": 5, "Zr": 12}, "density_g_per_cm3": 6.916, "youngs_modulus_gpa": 119.62, "mean_coordination": 6.0, "mean_bond_length_angstrom": 2.053, "formation_energy_ev_per_atom": -3.566, "static_dielectric_constant": 18.36, "refractive_index": 2.046, "tauc_gap_ev": 5.53, "bulk_modulus_gpa": 124.945, "shear_modulus_gpa": 44.62, "electronic_dielectric_constant": 4.065, "hse06_gap_between_levels_at_gamma_ev": 5.143, "failures": [], "structure_from_the_learned_potential": {"cubic_cell_side_angstrom": 10.766, "positions_angstrom": {"Hf": [[9.46, 8.44, 4.132], [10.221, 7.836, 8.169], [0.445, 7.862, 0.465], [1.143, 5.177, 5.704], [6.014, 9.062, 4.098], [6.327, 6.809, 1.67], [7.926, 5.551, 4.368], [4.112, 10.582, 7.553], [3.277, 7.348, 3.351], [7.594, 10.503, 0.955], [4.574, 4.118, 3.073], [10.012, 4.347, 8.592], [4.166, 8.911, 0.338], [2.743, 7.596, 8.11], [0.648, 10.304, 6.328], [1.676, 2.551, 2.707]], "O": [[5.519, 7.487, 10.627], [5.219, 4.572, 6.349], [2.501, 4.422, 2.365], [4.125, 1.742, 6.479], [10.459, 4.125, 6.605], [4.09, 3.763, 9.949], [9.704, 6.475, 4.69], [1.092, 6.671, 7.077], [0.592, 3.836, 4.065], [4.163, 6.573, 7.062], [6.031, 2.973, 8.276], [6.516, 4.943, 2.821], [0.088, 9.987, 8.541], [2.452, 9.43, 6.956], [8.193, 8.607, 8.249], [0.957, 4.079, 9.673], [2.252, 2.575, 0.597], [6.419, 0.707, 10.266], [7.557, 7.508, 3.256], [1.575, 6.338, 4.044], [9.725, 0.558, 6.659], [8.954, 3.654, 10.237], [1.076, 5.978, 0.878], [3.331, 6.12, 9.455], [7.43, 1.37, 6.531], [4.085, 5.579, 4.412], [9.088, 1.664, 4.194], [7.789, 9.396, 5.041], [9.093, 4.906, 2.726], [6.352, 10.57, 2.628], [5.985, 10.079, 7.368], [4.342, 0.018, 0.952], [4.84, 10.518, 4.72], [5.635, 2.566, 4.081], [0.081, 3.448, 1.374], [0.45, 9.976, 0.441], [4.967, 8.282, 2.387], [2.603, 0.677, 2.787], [2.475, 8.357, 1.321], [9.215, 6.099, 8.356], [9.554, 7.756, 10.219], [8.407, 1.773, 1.677], [0.287, 1.556, 9.952], [3.128, 2.691, 4.235], [9.027, 10.202, 2.52], [4.613, 7.788, 4.908], [8.902, 0.228, 10.091], [3.82, 9.038, 9.114], [1.181, 7.751, 9.351], [2.455, 8.985, 3.86], [2.455, 3.886, 6.445], [8.954, 2.758, 8.014], [6.479, 5.853, 8.746], [10.005, 8.701, 6.308], [4.394, 5.759, 1.611], [7.402, 8.612, 0.692], [4.472, 2.57, 1.794], [0.199, 1.112, 2.493], [3.742, 0.974, 9.054], [0.144, 9.929, 4.372], [6.524, 3.139, 0.193], [10.65, 7.921, 2.47], [7.673, 5.868, 0.51], [6.599, 6.48, 5.534], [7.803, 3.841, 5.467], [1.56, 1.349, 5.979]], "Si": [[2.778, 2.416, 5.829], [10.518, 0.016, 9.931], [4.994, 6.228, 5.669], [0.769, 2.862, 10.755], [9.363, 1.024, 2.782]], "Zr": [[4.668, 0.901, 3.084], [0.307, 5.391, 2.701], [1.261, 9.956, 2.63], [2.901, 4.918, 0.305], [7.512, 7.285, 9.706], [7.531, 2.252, 9.4], [4.638, 1.826, 10.588], [7.962, 10.112, 6.894], [8.079, 3.91, 1.242], [9.286, 2.452, 5.98], [4.893, 4.908, 8.397], [6.046, 2.726, 6.078]]}}, "structure_relaxed_by_dft": {"cubic_cell_side_angstrom": 10.731, "positions_angstrom": {"Hf": [[9.427, 8.408, 4.116], [10.195, 7.803, 8.133], [0.427, 7.845, 0.462], [1.136, 5.181, 5.68], [6.007, 9.033, 4.097], [6.316, 6.805, 1.661], [7.91, 5.526, 4.354], [4.103, 10.552, 7.512], [3.276, 7.314, 3.331], [7.552, 10.469, 0.943], [4.55, 4.115, 3.065], [9.994, 4.319, 8.593], [4.156, 8.873, 0.338], [2.735, 7.594, 8.081], [0.659, 10.263, 6.277], [1.668, 2.54, 2.708]], "O": [[5.504, 7.445, 10.576], [5.219, 4.564, 6.32], [2.488, 4.41, 2.347], [4.117, 1.742, 6.458], [10.447, 4.119, 6.608], [4.049, 3.768, 9.933], [9.703, 6.425, 4.682], [1.083, 6.673, 7.056], [0.586, 3.827, 4.07], [4.141, 6.554, 7.04], [5.987, 2.957, 8.254], [6.494, 4.939, 2.812], [0.078, 9.937, 8.492], [2.449, 9.402, 6.924], [8.164, 8.554, 8.2], [0.995, 4.054, 9.648], [2.259, 2.475, 0.606], [6.376, 0.696, 10.239], [7.557, 7.485, 3.251], [1.579, 6.321, 4.019], [9.72, 0.561, 6.635], [8.925, 3.629, 10.215], [1.038, 5.957, 0.855], [3.323, 6.139, 9.44], [7.423, 1.365, 6.545], [4.056, 5.559, 4.41], [9.036, 1.642, 4.185], [7.776, 9.392, 5.017], [9.06, 4.859, 2.724], [6.333, 10.53, 2.628], [5.973, 10.042, 7.338], [4.31, 0.008, 0.959], [4.82, 10.486, 4.73], [5.627, 2.574, 4.072], [0.115, 3.428, 1.363], [0.455, 9.957, 0.427], [4.96, 8.267, 2.376], [2.601, 0.678, 2.817], [2.461, 8.319, 1.322], [9.188, 6.067, 8.379], [9.512, 7.772, 10.183], [8.372, 1.755, 1.657], [0.275, 1.555, 9.869], [3.126, 2.709, 4.228], [8.99, 10.151, 2.502], [4.601, 7.763, 4.889], [8.858, 0.218, 10.038], [3.819, 9.026, 9.081], [1.18, 7.739, 9.328], [2.447, 8.954, 3.859], [2.457, 3.897, 6.449], [8.928, 2.754, 7.987], [6.455, 5.814, 8.7], [9.975, 8.67, 6.272], [4.357, 5.785, 1.633], [7.364, 8.569, 0.702], [4.445, 2.564, 1.803], [0.197, 1.105, 2.485], [3.71, 0.984, 9.007], [0.135, 9.902, 4.334], [6.474, 3.121, 0.185], [10.595, 7.861, 2.46], [7.658, 5.842, 0.506], [6.59, 6.48, 5.512], [7.798, 3.828, 5.453], [1.544, 1.364, 5.94]], "Si": [[2.773, 2.428, 5.819], [10.478, 0.011, 9.877], [4.985, 6.209, 5.654], [0.797, 2.818, 10.715], [9.326, 1.011, 2.771]], "Zr": [[4.663, 0.907, 3.094], [0.294, 5.386, 2.688], [1.279, 9.928, 2.613], [2.866, 4.942, 0.301], [7.487, 7.249, 9.658], [7.499, 2.23, 9.361], [4.584, 1.825, 10.557], [7.96, 10.082, 6.882], [8.015, 3.899, 1.237], [9.298, 2.45, 5.966], [4.854, 4.889, 8.368], [6.048, 2.714, 6.065]]}}, "run_times": ["melt and quench on the learned potential PET-MAD-S 1.6 (with VASP's single points, to correct its pressure), 6 runs (99 to 102 atoms): 3,709 to 6,265 s each on 4 vCPUs (AMD EPYC, Intel Xeon).", "r²SCAN+rVV10 relaxation in VASP, 6 runs (99 to 102 atoms): 245 to 2,079 s each on 16 vCPUs (AMD EPYC, Intel Xeon).", "r²SCAN response to a field in VASP, 4 runs (99 to 102 atoms): 1,450 to 2,918 s each on 16 vCPUs (AMD EPYC, Intel Xeon).", "r²SCAN+rVV10 force constants in VASP, 4 runs (99 to 102 atoms): 505 to 747 s each on 16 vCPUs (AMD EPYC, Intel Xeon).", "r²SCAN+rVV10 elastic constants in VASP, 6 runs (99 to 102 atoms): 978 to 1,506 s each on 16 vCPUs (AMD EPYC, Intel Xeon).", "HSE06 levels in VASP, 4 runs (99 to 102 atoms): 139 to 311 s each on 16 vCPUs (AMD EPYC, Intel Xeon).", "r²SCAN optical spectrum in VASP, 4 runs (99 to 102 atoms): 488 to 887 s each on 16 vCPUs (AMD EPYC, Intel Xeon)."]}